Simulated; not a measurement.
{"formula": "La2In", "space_group": "P-6m2", "property": "surface energy and work function", "of": {"face": "(1 0 -1 0)", "terminations": ["2 La, with LaIn at 1.65 Å beneath it as cut", "LaIn, with LaIn at 1.65 Å beneath it as cut"]}, "method": {"name": "r²SCAN on a slab", "program": "dft", "known_error": "In our r²SCAN tests on four faces of Fe and Ni, work functions were 0.25 to 1.0 eV too low, and Fe's mean surface energy matched measurement; other magnets' are untested."}, "notes": ["The slab was started in the crystal's magnetic order, and no other was tried at the face.", "The surface stress is rough: in our test on one face of a metal, it went from 0.8 to 1.9 N/m with the mesh and the thickness.", "The moments are sizes, for each element's outermost atoms, however deep those lie. Each is within a sphere whose radius is about 0.4 of its atom's shortest bond, so a change in that bond at the face changes the value by that alone.", "The cut breaks 19.8 La–In (3.29 to 3.82 Å) and 14.8 La–La (3.67 to 3.82 Å) bonds per nm², for the two new faces together.", "The slab's two sides differ, so its energy and stress are their means, and any pair of numbers is in the order of the terminations.", "The slab is bare and stoichiometric. A learned potential (PET-OMat) chose its cut and starting positions, from which r²SCAN relaxed it, with its middle held. A reconstruction may have been missed, and no other thickness was tried."], "caution": "Some of these results are doubtful; see the notes after them.", "structure": {"cell": {"a": 5.706, "c": 7.082}, "sites": [["La", "1a", 0, 0, 0], ["La", "1d", "1/3", "2/3", 0.5], ["La", "2i", "2/3", "1/3", 0.2278], ["In", "1b", 0, 0, 0.5], ["In", "1c", "1/3", "2/3", 0]], "relaxed_in": "r²SCAN", "starting_structure": "a calculated one from the Materials Project", "slab": {"atoms": 36, "thickness_A": 14.8, "surface_cell": {"a": 5.71, "b": 14.16, "gamma": 90.0}}}, "values": {"mean_surface_energy_J_per_m2": 0.91, "work_function_eV": [2.83, 2.9], "mean_tensile_surface_stress_averaged_over_directions_N_per_m": 0.6, "outer_atoms_move_out_from_slab_middle_A": [{"La": -0.53}, {"La": 0.09, "In": -0.28}], "moment_within_spheres_of_topmost_atoms_μB": [{"La": 0.03}, {"La": 0.15}], "their_moment_within_spheres_in_the_crystal_μB": [{"La": 0.34}, {"La": 0.22}]}, "ground_state": {"method": "r²SCAN", "program": "dft", "energy_above_hull_meV_per_atom": 7, "magnetic_order": "antiferromagnetic"}, "notes_on_the_results": {"notes": ["Those differ slightly, which adds to the error of any difference between the runs, and can by itself fail a check.", "Relaxed in a learned potential, the crystal itself gains a little by distorting, which may have lowered this surface energy by up to 0.06 J/m².", "Another cut of this face gives 0.88 J/m², as the mean of its two sides.", "The remaining notes are on the crystal's structure and ground state.", "The crystal's relaxation began in space group P6_3/mmc with 6 atoms in the primitive cell, and didn't keep that symmetry.", "DFT often gives a metal weak moments that the real one lacks, so this one's may not be real."]}, "run_times": {"this_property": ["The learned potential PET-OMat, first guess at the structure, which DFT may not use (12 atoms): 9 s on 4 vCPUs (AMD EPYC).", "The learned potential PET-OMat, screening and relaxations of candidate slabs, 3 runs (at most 96 atoms): from 68 s (1 face) to 7.1 min (13 faces) on 16 vCPUs (AMD EPYC), summing to 10 min.", "r²SCAN relaxation in a fixed cell, 5 runs (spin-polarised, cell with vacuum): from 54 s (12 atoms, 49 k-points, 5 steps) to 9.8 min (36 atoms, 21 k-points, 6 steps) on 16 vCPUs (AMD EPYC), summing to 20 min.", "r²SCAN single point, 9 runs (spin-polarised): from 27 s (12 atoms, 500 k-points) to 9.2 min (36 atoms, 40 k-points, cell with vacuum) on 16 vCPUs (AMD EPYC), summing to 30 min.", "r²SCAN relaxation in a fixed cell, with its SCF unconverged (24 atoms, 28 k-points, spin-polarised, cell with vacuum): 22 min on 16 vCPUs (AMD EPYC).", "r²SCAN relaxation in a fixed cell (24 atoms, 28 k-points, spin-polarised, cell with vacuum, 8 steps): 90 min on 32 vCPUs (AMD EPYC).", "Together these used 70 vCPU-hours.", "These runs were for 5 cuts of its faces together."]}}